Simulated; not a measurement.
{"formula": "Ca5PuS6", "space_group": "C2/m", "property": "relaxed structure and formation energy", "method": {"name": "r²SCAN", "program": "dft", "known_error": "On compounds of Pa to Cm in our tests, with or without rVV10, it missed over 50 measured formation enthalpies by 0.07 to 0.08 eV per atom and 147 volumes by 2.2% on average."}, "notes": ["A learned potential took the relaxation's first steps, and DFT finished it. No distortion of lower symmetry was looked for, except any that an order of spins or orbitals brings, so the crystal may be unstable against one.", "The values with spin–orbit coupling rest on a further run, with no atom moved and the spins started along c. All the others leave it out. With Pa to Cm we haven't tested the coupling's effect on the formation energy against measurement, and it can differ much between functionals and between programs.", "The hull is built from a list of measured and predicted phases of these elements, in the same method. Most of those were relaxed by a learned potential and then loosely by DFT, which in a few left the potential's cell as it was.", "In our tests the cohesive energies of Th to Cm missed by up to 1 eV per atom.", "The density takes Pu's mass number as 244.", "The states at the Fermi level are averaged over about 0.1 eV.", "A label such as Ca1 counts that element's sites, in the structure's order.", "Our list of phases has no other structure of this formula, so none was compared.", "A partly filled 5f shell has several states in r²SCAN, and a calculation can end in one that is up to 0.1 eV per atom above the lowest, with another gap and another ranking of the magnetic orders. In our tests, r²SCAN's volumes for metals with moments on plutonium ran from 6% too small to 10% too large.", "The moments on plutonium are the spins alone, without the orbital moment, which opposes the spin and is usually as large or larger. The real moments on plutonium, and their order, may be quite different, and in many such metals they vanish. With five 5f electrons plutonium's real moment is about 1 μB at most, and with six it is zero, so a larger spin here doesn't mean a larger real moment.", "Plutonium has no stable isotope, so this crystal is radioactive.", "DFT can miss strong correlation in the 5f bands of plutonium, so the real states at the Fermi level may be quite different.", "r²SCAN can give a metal moments that are too large, or that the real one lacks, and can choose the wrong order."], "caution": "Some of these results are doubtful; see the notes after them.", "values": {"formation_energy_eV_per_atom": -2.371, "energy_above_hull_meV_per_atom": 43, "cohesive_energy_eV_per_atom": 4.99, "band_gap_eV": 0.0, "states_at_fermi_level_per_eV_per_atom": 0.39, "unenhanced_sommerfeld_coefficient_mJ_per_K2_per_mol_of_atoms": 0.92, "density_g_per_cm3": 3.79, "volume_Å3_per_atom": 23.25, "magnetic_order": "ferromagnetic", "kind_of_order_is_decided_in_this_method": false, "net_moment_μB_per_formula_unit": 5.8, "formation_energy_with_spin_orbit_eV_per_atom": -2.356, "band_gap_with_spin_orbit_eV": 0.0, "states_at_fermi_level_with_spin_orbit_per_eV_per_atom": 0.43, "dimensions_of_bonding": 3, "is_polar": false, "nearest_neighbours_Å": {"Ca–S": 2.84, "Pu–S": 2.86}, "neighbours": {"Ca1": "6 S (2 at 2.84 and 4 at 2.85 Å) [CaS₆ octahedron]", "Ca2": "6 S (2 at 2.84, 2 at 2.85 and 2 at 2.86 Å) [CaS₆ octahedron]", "Ca3": "6 S (4 at 2.85 and 2 at 2.86 Å) [CaS₆ octahedron]", "Pu": "6 S (4 at 2.86 and 2 at 2.87 Å) [PuS₆ octahedron]", "S1": "5 Ca (1 at 2.84 and 4 at 2.86 Å) and 1 Pu at 2.87 Å", "S2": "5 Ca (1 at 2.84 and 4 at 2.85 Å) and 1 Pu at 2.86 Å"}, "lowest_mixture_of_other_formulas": [{"formula": "CaS", "space_group": "Fm-3m", "share_of_atoms": 0.833, "formation_energy_eV_per_atom": -2.461, "structure_is_from": "the Materials Project"}, {"formula": "PuS", "space_group": "R-3m", "share_of_atoms": 0.167, "formation_energy_eV_per_atom": -2.183, "structure_is_from": "the Materials Project"}], "energy_above_that_mixture_meV_per_atom": 43}, "structure": {"cell": {"a": 6.984, "b": 12.119, "c": 6.995, "beta": 109.52}, "sites": [["Ca", "2a", 0, 0, 0], ["Ca", "4g", 0, 0.3332, 0], ["Ca", "4h", 0, 0.167, 0.5], ["Pu", "2d", 0, 0.5, 0.5], ["S", "4i", 0.2488, 0, 0.7509], ["S", "8j", 0.2509, 0.3327, 0.7509]], "relaxed_in": "r²SCAN", "before_relaxation": {"source": "a calculated one from the Alexandria database", "space_group": "C2/m", "cell": {"a": 7.002, "b": 12.123, "c": 6.997, "beta": 109.48}, "sites": [["Ca", "2a", 0, 0, 0], ["Ca", "4g", 0, 0.333, 0], ["Ca", "4h", 0, 0.1667, 0.5], ["Pu", "2d", 0, 0.5, 0.5], ["S", "4i", 0.2506, 0, 0.7494], ["S", "8j", 0.2495, 0.3338, 0.7498]]}}, "notes_on_the_results": {"notes": ["Through their 6 S, Ca1 and Ca2 each share edges with 10 Ca and 2 Pu, and corners with 4 Ca (Ca–S–Ca 180°) and 2 Pu. Through its 6 S, Ca3 shares edges with 9 Ca and 3 Pu, and corners with 6 Ca (Ca–S–Ca 180°). Through its 6 S, Pu shares edges with 12 Ca, and corners with 6 Ca.", "The formation energy is relative to fcc Ca, distorted δ-Pu (not its usual form, antiferromagnetic in r²SCAN, unlike the real metal) and orthorhombic S₈.", "The magnetic order is undecided, since the lowest states are too close to rank with confidence."]}, "run_times": {"relaxation_and_ground_state": ["The learned potential PET-OMat, first guess at the structure, which DFT may not use (12 atoms): 11 s on 4 vCPUs (AMD EPYC).", "r²SCAN single point (12 atoms, 36 k-points, spin-polarised): 3.4 min on 4 vCPUs (Intel Xeon).", "r²SCAN single point, 16 runs (spin-polarised): from 10 s (12 atoms, 120 k-points, light settings) to 13 min (24 atoms, 90 k-points, light settings) on 16 vCPUs, summing to 40 min.", "r²SCAN single point (48 atoms, 72 k-points, spin-polarised): 36 min on 32 vCPUs (Intel Xeon).", "r²SCAN relaxation (12 atoms, 160 k-points, spin-polarised, 6 steps): 5.3 min on 16 vCPUs (Intel Xeon).", "r²SCAN single point with band energies, 3 runs (12 atoms, 288 k-points, spin-polarised): from 2.6 min (bands at 18 k-points) to 7.2 min (bands at 222 k-points) on 16 vCPUs, summing to 14 min.", "r²SCAN single point with density of states (12 atoms, 80 k-points, 640-point k-mesh for the density of states, spin-polarised): 44 s on 16 vCPUs (Intel Xeon).", "r²SCAN+SOC single point with density of states (12 atoms, 80 k-points, 640-point k-mesh for the density of states): 16 min on 16 vCPUs (Intel Xeon).", "Together these used 40 vCPU-hours."]}}